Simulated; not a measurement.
{"step": "Co(CO)3* → Co(CO)2* + CO*", "face": "Co(0001)", "about": "Part of a network of reactions for the thermal atomic layer deposition of Co on itself. The slab was cut from the crystal at rev-vdW-DF2's lattice (a = 2.478, c = 4.003 Å), and is 6.0 Å thick, with its lowest 50% of atoms held. It's a magnet in rev-vdW-DF2, with up to 1.7 μB on an atom, and the learned potentials that proposed its structures take no spin. In rev-vdW-DF2's tests of this slab with Cl, CO and an adatom, a finer k-mesh than the energies' moved an energy of adsorption by up to 0.02 eV (1.2%), a wider cell (where the site was the same) by 0.01 eV (0.7%), and more held layers by 0.02 eV (0.9%), where the percentages are of those energies' mean size. r²SCAN+rVV10 makes the clean slab a stronger magnet than rev-vdW-DF2 does (1.80 μB an atom against 1.67), and can stand apart on it: counted from CH₄ and H₂, it puts a C atom 0.67 eV higher, against at most 0.13 on the pure metals without spin.", "method": "Plane-wave PAW DFT in our DFT code. rev-vdW-DF2 made the structures and vibrations, from starts that learned potentials proposed, and r²SCAN+rVV10, optB88-vdW and RPBE are single points on those structures. optB88-vdW is close kin to rev-vdW-DF2, so their agreement shows little, and RPBE has no dispersion, so it binds large fragments too weakly. A star marks what is adsorbed. Each fragment is alone in its cell on a clean face, where a film that grows is crowded and rough. Energies are electronic, with no zero-point energy unless they say so. The slab is Co64, with its lowest 32 atoms held, in a cell of 0.85 nm² by 22.5 Å, with a dipole correction. Its k-mesh is 2×2 shifted for structures and 3×3 shifted for energies, which are extrapolated from a Gaussian smearing of 0.2 eV. Each energy had a search for lower electronic states. rev-vdW-DF2's also tested for a magnet, and the other methods have spin only where it found one. Wavenumbers are with the slab held still, so by the reduced mass the stretch of a bond to one of its atoms is too low, by up to about half where that atom is much the lighter. Reactants and products are each at their lowest found, and apart, from runs that aren't among those timed here. Atoms count as bonded within 1.22 times the sum of their covalent radii plus 0.1 Å, and hollows of different stacking aren't told apart.", "search": "The learned potential PET-MAD began 18 scans and 40 guesses with the bonds half made, and refined the lowest, which it also tried at 24 other places. Another learned potential climbed from 32 copies of the lowest tops. DFT tried 4 of the lowest paths, and a lower one may exist. Moves between sites and conformers are taken to be faster than the step. One calculator jumped between all these structures, which is the likely cause of any warning on its trajectory's energy.", "known_errors": ["Against 15 barriers of small molecules on Ru, Rh, Ir and NiAl, derived from measurements (three are those of functionals that match molecular beams, one of them RPBE), the mean absolute error was 0.41 eV (46% of the mean size) in rev-vdW-DF2, 0.50 (55%) in r²SCAN+rVV10, 0.35 (39%) in optB88-vdW and 0.16 (18%) in RPBE. On average rev-vdW-DF2 put the 7 from the gas 0.56 eV (77%) too low, the 5 splittings on the surface 0.29 eV (31%) too low and the 3 recombinations 0.28 eV (22%) too high. In rev-vdW-DF2, 29 differences between them of over 0.2 eV (0.87 on average) were 58% off, and 86% had the right sign. So rev-vdW-DF2 missed our pass mark (0.2 eV and 25%, with differences under 50% off and 85% right in sign). RPBE met it. Trends between faces are barely tested. No measured case had a halogen, a precursor or a large ligand, or was on Mo or a silicide.", "In all 26 whole reactions that were checked against tabulated enthalpies (of metal halides, carbonyls and RuO₄), all four methods put the way from the gaseous precursor to the film too far uphill, by a mean 1.6 to 1.9 eV a molecule (47% to 57% of the mean size). Their spread doesn't show this error, and how it's shared among the steps is unknown.", "A random 162 steps were searched again on PET-MAD alone, about three times as hard and from another seed. In rev-vdW-DF2 its top was over 0.1 eV lower (about 14% of a typical barrier) in 24, and that much higher in 11. Only 10 of the lower ones were converged saddles that lead to the products, and those were at most 0.5 eV lower.", "As a test of the program alone, VASP made r²SCAN+rVV10 single points on the same structures for 1099 steps of smaller fragments without spin. Its barriers differed from our DFT code's by a mean 0.004 eV (0.6% of their mean size), and by at most 0.03."], "outcome": "The top is a saddle that was converged on DFT's forces, with a negative curvature along its mode. DFT relaxations from its two sides gave the structures before and after it. Those could stop at 0.05 eV/Å, so either may be a shelf and no true minimum.", "top_above_the_reactants_eV": {"rev-vdW-DF2": 0.1, "r²SCAN+rVV10": 0.31, "optB88-vdW": 0.18, "RPBE": 0.3, "range": "0.21 eV, 94% of their mean size (0.21 eV without RPBE)"}, "reaction_energy_eV": {"rev-vdW-DF2": -0.14, "r²SCAN+rVV10": 0.16, "optB88-vdW": -0.13, "RPBE": -0.21, "range": "0.37 eV, 231% of their mean size (0.30 eV without RPBE)", "signs": "differ"}, "rates": {"about": "By transition-state theory, at kT/h over the highest in free energy of the top and the two sides, with no tunnelling, diffusion or count of equivalent paths. Where two fragments meet, a constant is per site, and is to be multiplied by both coverages. The adsorbate's atoms vibrate harmonically on a rigid slab, with imaginary modes and those under 50 cm⁻¹ raised to that, which understates the entropy of what is loosely bound.", "°C": [200, 300, 400], "forward": {"rev-vdW-DF2_zero_point_change_to_the_top_eV": -0.02, "rev-vdW-DF2_prefactor_over_the_top_at_300_°C_per_s": "1.9e+12", "log10_rate_constant_per_s": {"rev-vdW-DF2": [11.4, 11.6, 11.7], "r²SCAN+rVV10": [9.2, 9.8, 10.2], "optB88-vdW": [10.6, 10.9, 11.1], "RPBE": [9.3, 9.9, 10.2], "range": [2.2, 1.8, 1.5], "range_without_RPBE": [2.2, 1.8, 1.5]}}, "backward": {"rev-vdW-DF2_zero_point_change_to_the_top_eV": -0.03, "rev-vdW-DF2_prefactor_over_the_top_at_300_°C_per_s": "1.4e+12", "log10_rate_constant_per_s": {"rev-vdW-DF2": [9.8, 10.2, 10.5], "r²SCAN+rVV10": [10.9, 11.1, 11.3], "optB88-vdW": [9.1, 9.6, 10.0], "RPBE": [7.0, 7.9, 8.6], "range": [3.9, 3.2, 2.7], "range_without_RPBE": [1.8, 1.5, 1.3]}}}, "in_rev-vdW-DF2": {"apart": {"Co(CO)3*": "Co to 3 Co; C to 3 Co (×2); C to 1 Co", "Co(CO)2*": "Co to 3 Co; C to 1 Co; C to 3 Co", "CO*": "C to 3 Co"}, "along_the_path": {"before": {"eV_against_the_top_on_the_structures_mesh": -0.04, "parting_Co1–O7_Å": 2.03, "bonded": "Co to 3 Co; C to 3 Co (×3)"}, "top": {"eV_against_the_top_on_the_structures_mesh": 0.0, "parting_Co1–O7_Å": 2.38, "bonded": "Co to 3 Co; C to 3 Co (×3); O to 1 Co"}, "after": {"eV_against_the_top_on_the_structures_mesh": -0.13, "parting_Co1–O7_Å": 3.33, "bonded": "Co to 3 Co; C to 3 Co (×3)"}}, "at_the_top": {"bonds_to_the_slab_Å": {"Co1–Co(s)": [2.31, 2.45, 2.45], "C2–Co(s)": [2.01, 2.06, 2.07], "O3–Co(s)": [2.22], "C4–Co(s)": [1.87, 1.96, 2.01], "C6–Co(s)": [1.91, 1.92, 2.01]}, "own_bonds_Å": {"Co1–C2": 1.84, "C2–O3": 1.23, "Co1–C4": 2.3, "Co1–O5": 1.98, "C4–O5": 1.25, "C6–O7": 1.22}, "bader_charge_e": -1.31, "bader_charges_e": {"Co1": 0.66, "C2": 0.38, "O3": -1.04, "C4": 0.37, "O5": -1.07, "C6": 0.47, "O7": -1.07}, "work_function_eV": {"clean": 5.21, "with_it": 5.57}, "d_band_centre_of_the_bonded_atoms_when_clean_eV": -1.39, "moment_of_the_cell_μB": {"clean": 106.89, "with_it": 104.43}, "largest_move_of_a_slab_atom_Å": 0.11, "wavenumbers_cm-1": "90i 95 112 115 121 147 159 210 243 251 275 313 331 346 367 371 378 484 1424 1517 1562", "structure_Å": "Co1 0.00 0.00 1.93; C2 -1.57 0.85 1.51; O3 -2.45 1.36 2.20; C4 1.14 -1.90 1.33; O5 1.00 -1.60 2.54; C6 0.98 2.34 1.37; O7 1.10 2.01 2.54; Co(s) -1.50 -0.54 0.07; Co(s) 1.05 -0.53 -0.06; Co(s) -0.26 1.62 0.10; Co(s) -2.75 1.65 0.03; Co(s) -0.23 -2.66 0.09; Co(s) 2.27 -2.68 0.07; Co(s) 2.26 1.61 0.01; Co(s) 1.01 3.76 0.10"}}, "doubts": ["Some of these results are doubtful; see the notes after them."], "notes_on_the_results": {"doubts": ["Co(CO)3* has a ligand that touches its Co only by another atom than the usual C, which is 2.59 Å away.", "Co(CO)3* has a ligand that touches its Co only by another atom than the usual C, which is 2.38 Å away.", "The top had the program's warning on its electronic state: unconfirmed state."]}, "run_times": ["a search for a fragment's poses with the learned potential PET-MAD (71 atoms): 670 s on 16 vCPUs (AMD EPYC).", "a search for a step's saddles with the learned potential PET-MAD (71 atoms): 1,288 s on 16 vCPUs (Intel Xeon).", "rev-vdW-DF2 search for a saddle and its ends in our DFT code, with the learned potential PET-MAD choosing the steps, 2 runs (71 atoms): 907 to 5,063 s each on 16 vCPUs (AMD EPYC).", "rev-vdW-DF2 relaxation of a slab in our DFT code (64 atoms): 82 s on 16 vCPUs (Intel Xeon).", "rev-vdW-DF2 single point on a slab in our DFT code, with a search for lower electronic states, 3 runs (64 to 71 atoms): 138 to 294 s each on 16 vCPUs (Intel Xeon).", "r²SCAN+rVV10 single point on a slab in our DFT code, with a search for lower electronic states, 2 runs (64 to 71 atoms): 241 to 412 s each on 16 vCPUs (AMD EPYC).", "optB88-vdW single point on a slab in our DFT code, with a search for lower electronic states, 2 runs (64 to 71 atoms): 259 to 277 s each on 16 vCPUs (AMD EPYC, Intel Xeon).", "RPBE single point on a slab in our DFT code, with a search for lower electronic states, 2 runs (64 to 71 atoms): 124 to 566 s each on 16 vCPUs (AMD EPYC, Intel Xeon).", "searches for saddles and their ends with a learned potential, and not DFT (71 atoms): 18 s on one shared H100.", "rev-vdW-DF2 force constants of an adsorbate by finite differences in our DFT code, 2 runs (71 atoms): 411 to 989 s each on 16 vCPUs (AMD EPYC, Intel Xeon)."]}